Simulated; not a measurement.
{"material": "amorphous SiO₂/largely crystalline HfO₂ with an oxide layer of 75% B and 25% Li", "family": "dipole layers between amorphous silica and largely crystalline hafnia", "design": {"dopant": "Li", "codopant": "B", "share": 75}, "added_cations_1e14_per_cm2": {"B": 5.44, "Li": 1.81}, "method": "Learned potentials made this structure. NEP89 quenched the two films, and PET-MAD relaxed them, and then, with every mass set to 25 u, melted the middle of the stack at 5000 K, held it at 3200 K for 4.5 ps, cooled it to 1400 K in 9 ps and then to 100 K, and relaxed it. r²SCAN at 500 eV (PAW, Γ point, dipole correction) then relaxed it for up to 12 steps, towards 0.12 eV/Å. Atoms tagged 0 stayed where the potentials put them, and those tagged 2 moved as one body. The undoped stacks' and crystalline oxides' values were calculated beforehand in the DFT code, with the same PAW files. A threshold shift is the vacuum step of a blank, which is the same stack with a layer of HfO₂, less this stack's.", "check_against_measurements": "This method missed its check: for six elements, differences between mean shifts were 0.32 V off, where 0.25 was allowed and predicting no change gives 0.44. That supports a large change's direction, and not its size. The other quantities are unchecked. No measured shift was compared for B. No measured shift was compared for Li.", "limits": "There is no silicon channel, gate metal or fixed charge, and the layer was put at the interface by hand. The potentials have no explicit long-range electrostatics. PET-MAD's energies favour large dipoles more than r²SCAN's do, so it probably exaggerates differences between layers. The slab's free faces can set its gap. The melt's height is fixed by an assumed volume for each oxide, which the added thickness mostly repeats.", "note": "This is one small glass. Its step scatters from glass to glass by 0.6 to 1.2 V, depending on the layer, so only the mean of many is a prediction. A state's shares are as the DFT code divides it among the atoms, and another division would give other shares.", "zero_of_the_shifts": "The blank only adds HfO₂ to HfO₂, which should shift nothing, yet its vacuum step lies 0.26 ± 0.05 V from that of the stack with no layer, for an unknown cause. So the zero of these shifts is unsure by about that much, and those from the blank were mostly more negative than the measured ones.", "threshold_shift_of_all_cells_V": {"mean": -0.619, "standard_error": 0.096, "cells": 128, "mean_from_the_stack_with_no_layer": -0.355}, "r2SCAN": {"vacuum_step_hafnia_less_silica_eV": 0.802, "slab_gap_eV": 3.388, "highest_filled_state_shares": {"Si": 0.0, "O": 0.95, "Hf": 0.05, "B": 0.0, "Li": 0.0}, "lowest_empty_state_shares": {"Si": 0.32, "O": 0.67, "Hf": 0.0, "B": 0.0, "Li": 0.0}, "threshold_shift_V": -2.043, "largest_force_left_eV_per_angstrom": 0.115, "dopants": {"B": {"effective_coordination_number": 2.98, "oxygen_bond_angstrom": 1.369, "share_of_its_oxygens_on_Si": 0.65, "share_of_its_oxygens_on_Hf": 0.29}, "Li": {"effective_coordination_number": 3.37, "oxygen_bond_angstrom": 1.976, "share_of_its_oxygens_on_Si": 0.88, "share_of_its_oxygens_on_Hf": 0.38}}, "Si_O_Si_bridges": 39, "oxygens_on_one_Si": 18, "O_O_bonds": 0}, "structure_from_the_learned_potentials": {"cell_angstrom": [10.5, 10.5, 28.0], "elements": "Si Si O O O O Si Si O Si Si Si O O Si O O O O O Si Si Si O Si Si O O Si Si O Si O O O O O Si Si O O O O O O O O O O O Si O Si O O O Si O O O Si O O O O O O O O Si Si O O O O O Hf Hf Hf O O O Hf O O O O O Hf O Hf O Hf O O O O Hf O O Hf O Hf Hf Hf O O Hf Hf O Hf O O O O O Hf O O O O O Hf Hf Hf O Hf O Hf O O O O O O Hf O O O O O Hf O Hf O O B B B B O O Li B O O O O Li O O B", "tags": "111011101000100000101010100111110001000011100110010010100101111001100101112111111212122221212121122212221112112222121112212121122211112222221121111111111111111111", "positions_angstrom": [[0.088, 0.079, 10.818], [8.355, 0.814, 9.027], [1.895, 5.688, 9.393], [2.651, 1.291, 7.068], [6.167, 9.391, 12.19], [7.971, 10.338, 13.412], [4.701, 8.671, 12.177], [8.625, 1.405, 5.959], [0.247, 5.099, 13.244], [2.862, 2.906, 6.999], [1.826, 6.92, 8.351], [10.411, 3.842, 5.909], [4.123, 8.948, 13.665], [6.499, 3.457, 7.232], [7.624, 4.631, 7.276], [4.256, 3.054, 6.077], [7.015, 5.874, 6.452], [8.949, 10.359, 5.536], [4.473, 5.452, 9.84], [7.37, 8.236, 5.41], [9.428, 9.577, 13.416], [3.783, 0.12, 7.106], [3.069, 4.628, 9.694], [3.461, 9.398, 6.075], [7.968, 6.056, 10.024], [7.291, 8.768, 8.617], [8.755, 1.414, 7.602], [9.434, 3.883, 11.269], [6.168, 2.48, 16.05], [8.915, 2.397, 11.465], [6.381, 1.138, 16.917], [5.271, 5.701, 11.221], [2.096, 7.242, 5.205], [6.136, 8.044, 7.727], [7.091, 1.838, 5.473], [8.212, 5.39, 13.249], [9.135, 4.276, 6.822], [0.604, 6.722, 5.693], [6.324, 7.329, 6.263], [3.176, 3.6, 8.457], [2.797, 3.999, 11.19], [9.122, 8.03, 13.703], [8.051, 1.916, 10.166], [7.843, 4.937, 8.84], [9.776, 2.42, 5.327], [7.639, 7.689, 9.805], [1.746, 8.291, 9.228], [1.421, 3.504, 6.492], [3.222, 7.095, 7.528], [9.305, 6.254, 10.975], [3.409, 7.758, 6.05], [8.639, 8.682, 7.658], [2.836, 5.969, 14.528], [4.869, 7.239, 5.541], [3.708, 9.143, 10.998], [10.0, 7.893, 5.428], [8.78, 8.806, 6.009], [1.638, 0.039, 10.363], [7.026, 10.352, 8.864], [6.826, 5.55, 11.024], [9.467, 5.16, 12.282], [4.139, 6.183, 15.434], [9.622, 10.429, 9.529], [5.224, 0.85, 6.881], [3.758, 9.966, 8.567], [10.25, 1.468, 11.567], [4.854, 4.525, 12.283], [0.204, 5.249, 5.072], [0.657, 6.54, 7.31], [2.734, 9.488, 9.758], [5.748, 2.313, 6.36], [10.055, 9.434, 11.86], [7.944, 2.39, 12.757], [6.264, 2.478, 19.35], [7.886, 2.437, 22.923], [3.238, 4.458, 17.994], [5.138, 4.048, 18.708], [1.882, 5.947, 17.66], [5.144, 7.816, 18.679], [1.704, 5.589, 15.593], [3.96, 2.05, 18.269], [2.636, 5.942, 22.916], [9.463, 7.702, 18.351], [10.327, 2.44, 22.865], [4.074, 9.742, 18.119], [7.888, 5.936, 22.918], [2.629, 9.441, 22.92], [10.281, 7.693, 20.909], [9.032, 7.689, 22.495], [0.884, 5.758, 19.313], [6.445, 9.437, 21.395], [1.134, 2.361, 19.26], [9.033, 0.686, 22.497], [0.647, 4.139, 17.324], [7.558, 4.184, 21.106], [5.967, 3.818, 16.927], [1.209, 9.676, 19.278], [3.779, 0.688, 22.496], [5.031, 0.687, 20.911], [7.56, 0.685, 21.109], [1.662, 0.698, 15.0], [5.032, 7.686, 20.908], [3.779, 7.69, 22.492], [3.782, 4.189, 22.497], [2.199, 2.662, 17.614], [6.302, 9.39, 19.273], [8.755, 5.849, 18.773], [1.196, 5.942, 21.389], [8.364, 6.671, 15.033], [5.596, 7.459, 16.786], [6.446, 5.936, 21.394], [7.559, 7.688, 21.107], [5.031, 4.187, 20.912], [10.283, 0.688, 20.91], [1.362, 0.59, 17.077], [10.328, 5.941, 22.862], [0.245, 4.14, 15.077], [3.312, 0.953, 13.89], [3.19, 7.369, 18.235], [2.309, 7.692, 21.101], [2.311, 0.691, 21.104], [4.786, 2.263, 15.158], [6.445, 2.434, 21.395], [10.175, 0.711, 18.842], [1.193, 9.442, 21.39], [1.707, 2.628, 15.549], [5.47, 0.697, 18.642], [10.323, 9.442, 22.865], [1.196, 2.44, 21.392], [2.634, 2.441, 22.921], [9.117, 2.366, 18.553], [6.405, 6.262, 14.895], [9.069, 9.638, 18.656], [2.413, 7.399, 13.894], [5.07, 9.437, 22.863], [9.033, 4.185, 22.493], [5.076, 2.437, 22.869], [5.078, 5.941, 22.868], [7.881, 9.437, 22.928], [2.31, 4.19, 21.106], [0.753, 7.703, 17.365], [9.813, 4.227, 18.883], [10.282, 4.186, 20.907], [2.221, 9.181, 17.689], [2.535, 9.279, 15.43], [4.908, 7.092, 11.927], [5.413, 6.65, 15.734], [4.596, 1.265, 14.23], [8.328, 2.563, 14.082], [3.017, 8.55, 14.355], [5.754, 0.676, 13.726], [0.049, 10.362, 14.245], [8.883, 7.971, 11.572], [6.618, 10.317, 13.13], [8.539, 7.75, 16.65], [5.812, 5.922, 19.182], [2.867, 4.723, 13.486], [9.279, 5.149, 15.815], [6.553, 4.632, 13.752], [7.32, 2.859, 14.957], [9.628, 2.59, 14.432], [3.469, 4.364, 12.334]]}, "structure_after_r2SCAN": {"cell_angstrom": [10.5, 10.5, 28.0], "elements": "Si Si O O O O Si Si O Si Si Si O O Si O O O O O Si Si Si O Si Si O O Si Si O Si O O O O O Si Si O O O O O O O O O O O Si O Si O O O Si O O O Si O O O O O O O O Si Si O O O O O Hf Hf Hf O O O Hf O O O O O Hf O Hf O Hf O O O O Hf O O Hf O Hf Hf Hf O O Hf Hf O Hf O O O O O Hf O O O O O Hf Hf Hf O Hf O Hf O O O O O O Hf O O O O O Hf O Hf O O B B B B O O Li B O O O O Li O O B", "tags": "111011101000100000101010100111110001000011100110010010100101111001100101112111111212122221212121122212221112112222121112212121122211112222221121111111111111111111", "positions_angstrom": [[0.047, 0.046, 10.835], [8.359, 0.803, 9.024], [1.892, 5.689, 9.388], [2.651, 1.291, 7.068], [6.114, 9.247, 12.165], [7.852, 10.316, 13.369], [4.638, 8.554, 12.17], [8.625, 1.405, 5.959], [0.193, 5.019, 13.238], [2.862, 2.906, 6.999], [1.826, 6.92, 8.351], [10.411, 3.842, 5.909], [4.043, 8.827, 13.644], [6.499, 3.457, 7.232], [7.624, 4.631, 7.276], [4.256, 3.054, 6.077], [7.015, 5.874, 6.452], [8.949, 10.359, 5.536], [4.46, 5.414, 9.83], [7.37, 8.236, 5.41], [9.298, 9.541, 13.41], [3.783, 0.12, 7.106], [3.052, 4.613, 9.696], [3.461, 9.398, 6.075], [7.955, 6.052, 10.029], [7.291, 8.768, 8.617], [8.755, 1.414, 7.602], [9.39, 3.858, 11.241], [5.975, 2.347, 15.962], [8.867, 2.378, 11.448], [6.201, 0.997, 16.807], [5.247, 5.616, 11.228], [2.096, 7.242, 5.205], [6.136, 8.044, 7.727], [7.091, 1.838, 5.473], [8.144, 5.323, 13.223], [9.135, 4.276, 6.822], [0.604, 6.722, 5.693], [6.324, 7.329, 6.263], [3.176, 3.6, 8.457], [2.777, 3.919, 11.145], [8.99, 7.996, 13.69], [8.033, 1.918, 10.124], [7.843, 4.937, 8.84], [9.776, 2.42, 5.327], [7.637, 7.686, 9.796], [1.719, 8.304, 9.184], [1.421, 3.504, 6.492], [3.222, 7.095, 7.528], [9.28, 6.232, 10.985], [3.409, 7.758, 6.05], [8.639, 8.682, 7.658], [2.735, 5.863, 14.469], [4.869, 7.239, 5.541], [3.688, 9.05, 10.964], [10.0, 7.893, 5.428], [8.78, 8.806, 6.009], [1.612, -0.004, 10.405], [7.026, 10.352, 8.864], [6.798, 5.547, 11.0], [9.415, 5.113, 12.286], [4.032, 6.115, 15.363], [9.628, 10.42, 9.507], [5.224, 0.85, 6.881], [3.758, 9.966, 8.567], [10.202, 1.446, 11.558], [4.842, 4.4, 12.24], [0.204, 5.249, 5.072], [0.657, 6.54, 7.31], [2.716, 9.474, 9.757], [5.748, 2.313, 6.36], [9.955, 9.411, 11.853], [7.84, 2.349, 12.684], [6.101, 2.33, 19.256], [7.708, 2.283, 22.836], [3.069, 4.31, 17.961], [4.974, 3.902, 18.636], [1.745, 5.811, 17.594], [4.997, 7.678, 18.612], [1.616, 5.442, 15.527], [3.803, 1.893, 18.182], [2.458, 5.788, 22.83], [9.409, 7.529, 18.393], [10.15, 2.286, 22.779], [3.921, 9.59, 18.058], [7.71, 5.782, 22.831], [2.451, 9.287, 22.834], [10.104, 7.538, 20.822], [8.854, 7.535, 22.409], [0.679, 5.658, 19.212], [6.268, 9.283, 21.309], [0.961, 2.211, 19.178], [8.855, 0.532, 22.411], [0.497, 4.0, 17.243], [7.381, 4.029, 21.019], [5.747, 3.686, 16.821], [1.038, 9.497, 19.191], [3.602, 0.534, 22.409], [4.854, 0.533, 20.824], [7.383, 0.53, 21.023], [1.562, 0.585, 14.952], [4.854, 7.532, 20.822], [3.602, 7.536, 22.406], [3.604, 4.035, 22.411], [2.047, 2.519, 17.565], [6.15, 9.247, 19.19], [8.588, 5.696, 18.719], [1.018, 5.788, 21.303], [8.258, 6.616, 15.061], [5.476, 7.392, 16.713], [6.268, 5.782, 21.308], [7.382, 7.534, 21.021], [4.854, 4.033, 20.826], [10.105, 0.534, 20.823], [1.254, 0.45, 17.003], [10.151, 5.787, 22.776], [0.114, 4.019, 15.068], [3.161, 0.816, 13.74], [3.048, 7.22, 18.162], [2.132, 7.538, 21.015], [2.133, 0.537, 21.018], [4.603, 2.108, 15.058], [6.267, 2.28, 21.309], [9.998, 0.554, 18.768], [1.015, 9.287, 21.304], [1.59, 2.501, 15.477], [5.318, 0.546, 18.56], [10.146, 9.287, 22.778], [1.019, 2.286, 21.306], [2.457, 2.287, 22.835], [8.956, 2.211, 18.456], [6.313, 6.172, 14.854], [8.928, 9.462, 18.628], [2.305, 7.291, 13.827], [4.893, 9.283, 22.776], [8.855, 4.031, 22.406], [4.899, 2.283, 22.783], [4.9, 5.787, 22.782], [7.703, 9.283, 22.842], [2.133, 4.036, 21.019], [0.627, 7.554, 17.26], [9.643, 4.076, 18.803], [10.105, 4.032, 20.821], [2.075, 9.03, 17.619], [2.421, 9.161, 15.361], [4.814, 6.972, 11.949], [5.304, 6.573, 15.672], [4.435, 1.151, 14.094], [8.171, 2.486, 14.031], [2.915, 8.432, 14.305], [5.606, 0.619, 13.548], [-0.098, 10.322, 14.246], [8.81, 7.895, 11.66], [6.509, 10.248, 13.054], [8.433, 7.623, 16.685], [5.646, 5.771, 19.089], [2.832, 4.627, 13.426], [9.161, 5.062, 15.778], [6.5, 4.529, 13.805], [7.122, 2.753, 14.863], [9.459, 2.512, 14.413], [3.452, 4.266, 12.298]]}, "run_times": ["melt and quench of 2 cells with the learned potential PET-MAD, 64 runs (162 atoms): 2,270 to 5,914 s each on 4 vCPUs (AMD EPYC, Intel Xeon).", "r²SCAN relaxation, 128 runs (162 atoms): 100 to 643 s each on 16 vCPUs (AMD EPYC, Intel Xeon).", "HSE06 single point, 4 runs (162 atoms): 391 to 588 s each on 16 vCPUs (AMD EPYC)."]}